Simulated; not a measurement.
{"formula": "Sr2SeO5", "space_group": "I4mm", "property": "band gap under pressure", "method": {"name": "r²SCAN, from cells of slightly less and more volume with the shape and atoms relaxed, at 0 K", "program": "dft", "known_error": "In our tests of r²SCAN on nine mostly stiff crystals without moments, the gap's dE/d ln V was on average 1.0 eV from the measured one and its dE/dP 7 meV per GPa, though a soft crystal's error per GPa can be many times that."}, "notes": ["The remaining notes are on the crystal's structure and ground state.", "The gap in r²SCAN is typically 20 to 30% too narrow, by our tests."], "caution": "Some of these results are doubtful; see the notes after them.", "structure": {"cell": {"a": 5.742, "c": 7.209}, "sites": [["Sr", "4b", 0, 0.5, 0], ["Se", "2a", 0, 0, 0.2314], ["O", "2a", 0, 0, 0.0017], ["O", "8c", 0.2128, 0.2128, 0.2826]], "relaxed_in": "r²SCAN", "starting_structure": "a calculated one from the Alexandria database"}, "values": {"gap_slope_with_pressure_meV_per_GPa": 0.4, "gap_slope_with_log_volume_eV": -0.02, "least_direct_gap_slope_with_log_volume_eV": -0.02, "hydrostatic_bulk_modulus_GPa": 61.9}, "ground_state": {"method": "r²SCAN", "program": "dft", "energy_above_hull_meV_per_atom": 89, "band_gap_eV": 2.56, "magnetic_order": "none"}, "notes_on_the_results": {"notes": ["With 2% less and more volume (steps of 0.02 in ln V), and the shape and atoms relaxed, the pressure changes by +1.32 and −1.16 GPa, which is a bulk modulus of 61.9 GPa. Each 1% of volume changes a by 0.29% and c by 0.43%.", "The r²SCAN gap changes by +2 meV when squeezed and by +1 meV when stretched, so dE/d ln V is −0.02 eV and dE/dP is 0.4 meV per GPa. The two sides differ, so that slope is rough.", "The gap stays direct, so the least direct gap has nearly the same slope.", "Its elastic constants didn't settle whether the structure is mechanically stable, and these results are for it with its symmetry kept.", "A slope of under 1 eV in the volume is within the method's error, so even its sign is unsure."]}, "run_times": {"this_property": ["r²SCAN relaxation in a fixed cell, 5 runs (8 atoms, 7×7×7 k-mesh): from 10 s (1 step) to 22 s (5 steps) on 4 vCPUs (AMD EPYC), summing to 86 s.", "r²SCAN single point with band energies, 3 runs (8 atoms, 72 k-points, bands at 29 k-points): 6 to 10 s each on 4 vCPUs (AMD EPYC), summing to 24 s.", "Together these used 7.3 vCPU-minutes."]}}